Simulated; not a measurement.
{"formula": "Sb16Te3", "space_group": "R-3m", "property": "surface energy and work function", "of": {"face": "(1 0 -1 19)", "termination": "Sb16Te3, with Sb16Te3 at 3.14 Å beneath it as cut"}, "method": {"name": "r²SCAN+rVV10 on a slab", "program": "dft", "known_error": "In our r²SCAN tests, work functions were 0.2 eV too low on average and up to 0.7 (37 faces of 16 crystals), and five elements' mean surface energies within 21% of measurement; compounds' are untested."}, "notes": ["The surface stress is rough: in our test on one face of a metal, it went from 0.8 to 1.9 N/m with the mesh and the thickness.", "Layers, chains or molecules can stay where the learned potential left them, with forces under the limit, so the outer atoms' moves are unsure.", "The slab is bare and stoichiometric. A learned potential (PET-OMat) chose its cut and starting positions, from which r²SCAN+rVV10 relaxed it, with its middle held. A reconstruction may have been missed, and no other thickness was tried.", "The values leave out spin–orbit coupling."], "caution": "The crystal's structure or ground state is in some doubt; see the notes after the results.", "structure": {"cell": {"a": 4.321, "c": 109.71}, "sites": [["Sb", "6c", 0, 0, 0.056], ["Sb", "6c", 0, 0, 0.1045], ["Sb", "6c", 0, 0, 0.1598], ["Sb", "6c", 0, 0, 0.2081], ["Sb", "6c", 0, 0, 0.2635], ["Sb", "6c", 0, 0, 0.3156], ["Sb", "6c", 0, 0, 0.4241], ["Sb", "6c", 0, 0, 0.4724], ["Te", "3a", 0, 0, 0], ["Te", "6c", 0, 0, 0.3665]], "relaxed_in": "r²SCAN+rVV10", "starting_structure": "a calculated one from the Materials Project", "slab": {"atoms": 76, "thickness_A": 12.6, "surface_cell": {"a": 4.32, "b": 43.63, "gamma": 92.8}}}, "values": {"surface_energy_J_per_m2": 0.46, "work_function_eV": 4.34, "tensile_surface_stress_averaged_over_directions_N_per_m": 0.0, "outer_atoms_move_out_from_slab_middle_A": {"Sb": {"least": -0.42, "greatest": -0.02}, "Te": -0.14}}, "ground_state": {"method": "r²SCAN+rVV10", "program": "dft", "energy_above_hull_meV_per_atom": 2, "magnetic_order": "none"}, "notes_on_the_results": {"notes": ["The cut breaks 3.7 Sb–Sb (2.92 Å) and 2.1 Sb–Te (3.01 to 3.16 Å) bonds per nm², besides 3.2 Sb–Sb (3.37 to 3.39 Å) and 1.1 Sb–Te (3.53 Å) contacts, for the two new faces together.", "The remaining notes are on the crystal's structure and ground state.", "The ground state's bands, in r²SCAN+rVV10, touch or overlap only slightly, and that functional can close a real gap."]}, "run_times": {"this_property": ["The learned potential PET-OMat, first guess at the structure, which DFT may not use (19 atoms): 9 s on 4 vCPUs (Intel Xeon).", "The learned potential PET-OMat, screening and relaxations of candidate slabs, 4 runs: from 79 s (at most 112 atoms, 1 face) to 4.0 min (at most 131 atoms, 1 face) on 16 vCPUs, summing to 11 min.", "r²SCAN+rVV10 relaxation in a fixed cell, 4 runs (cell with vacuum): from 95 s (19 atoms, 81 k-points, 5 steps) to 5.2 min (76 atoms, 9 k-points, 8 steps) on 16 vCPUs (Intel Xeon), summing to 14 min.", "r²SCAN+rVV10 single point, 2 runs (19 atoms): 44 s (169 k-points, cell with vacuum) and 3.0 min (338 k-points) on 4 vCPUs.", "r²SCAN+rVV10 single point, 5 runs: from 84 s (19 atoms, 468 k-points) to 4.9 min (19 atoms, 546 k-points) on 16 vCPUs (Intel Xeon), summing to 19 min.", "Together these used 12 vCPU-hours.", "These runs were for 4 cuts of its faces together."]}}